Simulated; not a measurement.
{"formula": "Ca3BiBr3", "space_group": "Pm-3m", "property": "Bader charges", "method": {"name": "r²SCAN+rVV10, with Bader's analysis of the density", "program": "our DFT code", "known_error": "In our tests on over 100 crystals, our DFT code's and VASP's mean charges of an element differed by 0.01 e in the median, and by about 0.3 e at most, in perchlorates, where our DFT code's match a calculation with all the electrons."}, "notes": ["A Bader charge is not an oxidation state: in a salt it's usually smaller, and in an alloy it also counts how the atoms share the space.", "Our own script averages the atoms' charges, and gives any maximum of the density on a bond between two like atoms of a non-metal or metalloid to those atoms.", "The values leave out spin–orbit coupling.", "The remaining notes are on the crystal's structure and ground state.", "Without spin–orbit coupling, the gap in r²SCAN+rVV10 of a compound of Pb, Bi or Po can be far wider than the real one, as it is in PbTe and Bi₂Te₃.", "With spin–orbit coupling a gap in r²SCAN+rVV10 is usually too narrow, so it needn't be nearer the real one than the gap without."], "values": {"mean_charges_e": {"Ca": 1.49, "Bi": -1.93, "Br": -0.85}, "mean_basin_volumes_Å3": {"Ca": 14.8, "Bi": 52.8, "Br": 42.7}}, "structure": {"cell": {"a": 6.11}, "sites": [["Ca", "3c", 0, 0.5, 0.5], ["Bi", "1b", 0.5, 0.5, 0.5], ["Br", "3d", 0.5, 0, 0]], "relaxed_in": "r²SCAN+rVV10", "starting_structure": "a calculated one, made by putting other elements into a structure from the Materials Project or the Crystallography Open Database and relaxing it with the learned potential PET-OMat"}, "ground_state": {"method": "r²SCAN+rVV10", "program": "our DFT code", "energy_above_hull_meV_per_atom": 19, "magnetic_order": "none"}, "run_times": {"this_property": ["Our DFT code, r²SCAN+rVV10 single point with Bader charges (7 atoms, 256 k-points): 11 s on 4 vCPUs (Intel Xeon)."]}}